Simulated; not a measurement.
{"material": "amorphous SiO₂/largely crystalline HfO₂ with an oxide layer of 75% Nb and 25% Ba", "family": "dipole layers between amorphous silica and largely crystalline hafnia", "design": {"dopant": "Nb", "codopant": "Ba", "share": 25}, "added_cations_1e14_per_cm2": {"Ba": 1.81, "Nb": 5.44}, "method": "Learned potentials made this structure. NEP89 quenched the two films, and PET-MAD relaxed them, and then, with every mass set to 25 u, melted the middle of the stack at 5000 K, held it at 3200 K for 4.5 ps, cooled it to 1400 K in 9 ps and then to 100 K, and relaxed it. r²SCAN at 500 eV (PAW, Γ point, dipole correction) then relaxed it for up to 12 steps, towards 0.12 eV/Å. Atoms tagged 0 stayed where the potentials put them, and those tagged 2 moved as one body. The undoped stacks' and crystalline oxides' values were calculated beforehand in the DFT code, with the same PAW files. A threshold shift is the vacuum step of a blank, which is the same stack with a layer of HfO₂, less this stack's.", "check_against_measurements": "This method missed its check: for six elements, differences between mean shifts were 0.32 V off, where 0.25 was allowed and predicting no change gives 0.44. That supports a large change's direction, and not its size. The other quantities are unchecked. No measured shift was compared for Ba. No measured shift was compared for Nb.", "limits": "There is no silicon channel, gate metal or fixed charge, and the layer was put at the interface by hand. The potentials have no explicit long-range electrostatics. PET-MAD's energies favour large dipoles more than r²SCAN's do, so it probably exaggerates differences between layers. The slab's free faces can set its gap. The melt's height is fixed by an assumed volume for each oxide, which the added thickness mostly repeats.", "note": "This is one small glass. Its step scatters from glass to glass by 0.6 to 1.2 V, depending on the layer, so only the mean of many is a prediction. A state's shares are as the DFT code divides it among the atoms, and another division would give other shares.", "zero_of_the_shifts": "The blank only adds HfO₂ to HfO₂, which should shift nothing, yet its vacuum step lies 0.26 ± 0.05 V from that of the stack with no layer, for an unknown cause. So the zero of these shifts is unsure by about that much, and those from the blank were mostly more negative than the measured ones.", "threshold_shift_of_all_cells_V": {"mean": -0.672, "standard_error": 0.066, "cells": 127, "mean_from_the_stack_with_no_layer": -0.406}, "r2SCAN": {"vacuum_step_hafnia_less_silica_eV": -0.642, "slab_gap_eV": 3.422, "highest_filled_state_shares": {"O": 0.94, "Si": 0.0, "Hf": 0.05, "Nb": 0.01, "Ba": 0.0}, "lowest_empty_state_shares": {"O": 0.33, "Si": 0.0, "Hf": 0.09, "Nb": 0.58, "Ba": 0.0}, "threshold_shift_V": -0.851, "largest_force_left_eV_per_angstrom": 0.08, "dopants": {"Ba": {"effective_coordination_number": 5.58, "oxygen_bond_angstrom": 2.749, "share_of_its_oxygens_on_Si": 0.18, "share_of_its_oxygens_on_Hf": 0.55}, "Nb": {"effective_coordination_number": 4.5, "oxygen_bond_angstrom": 1.907, "share_of_its_oxygens_on_Si": 0.11, "share_of_its_oxygens_on_Hf": 0.67}}, "Si_O_Si_bridges": 46, "oxygens_on_one_Si": 4, "O_O_bonds": 0}, "HSE06_on_that_structure": {"vacuum_step_hafnia_less_silica_eV": -0.712, "slab_gap_eV": 4.528}, "structure_from_the_learned_potentials": {"cell_angstrom": [10.5, 10.5, 30.0], "elements": "O Si Si O O Si Si O O Si O O Si O O O O O Si O O O O O O O O O Si O O Si O O O Si Si O O O Si O O O Si O O Si O O Si Si Si O Si O O O O Si O O Si Si Si O Si Si O O O O Hf Hf O Hf Hf O O O Hf Hf O O O O O O O O O O Hf O O O Hf Hf Hf O O O O O O Hf O Hf O O O O O O O O O Hf Hf Hf O O O Hf O O O Hf O O Hf Hf Hf O O Hf O O Hf O O Hf O Hf O Nb O O Ba Nb O O Nb Ba O O O O Nb O O O O O O Nb O Nb O", "tags": "1000101111101001001100001010101011101111000010000101110001101010001001101211121122121222121222211212211122211212112222212111111212112122221111221111111111111111111111111", "positions_angstrom": [[10.116, 10.41, 10.233], [2.773, 7.508, 6.226], [5.548, 6.995, 7.03], [3.584, 1.217, 7.971], [2.782, 1.977, 10.498], [3.217, 6.475, 8.736], [10.398, 4.773, 10.651], [1.655, 2.275, 12.892], [4.043, 10.248, 10.341], [4.41, 9.943, 11.949], [8.358, 2.495, 9.372], [2.497, 7.604, 7.826], [1.72, 9.549, 13.304], [8.548, 8.969, 6.068], [0.393, 4.509, 6.805], [9.795, 8.242, 11.828], [6.854, 7.806, 7.542], [10.115, 5.268, 9.168], [3.889, 1.208, 9.601], [4.616, 5.97, 12.55], [9.142, 8.653, 8.638], [6.147, 5.694, 6.268], [2.276, 0.732, 5.839], [8.913, 0.657, 7.605], [0.817, 3.475, 10.574], [10.33, 0.14, 5.461], [10.337, 5.972, 16.993], [8.212, 4.478, 7.512], [9.751, 9.888, 11.753], [4.796, 1.503, 5.689], [9.071, 4.271, 11.412], [2.027, 4.667, 6.758], [3.002, 6.598, 10.376], [8.288, 10.251, 12.289], [5.23, 2.099, 9.89], [0.05, 9.358, 9.059], [5.469, 3.684, 9.676], [3.11, 10.295, 12.897], [5.692, 0.425, 12.198], [1.759, 8.082, 12.504], [6.69, 4.342, 6.969], [7.545, 0.778, 5.345], [4.416, 7.71, 6.074], [2.776, 3.269, 6.349], [7.142, 0.624, 11.542], [5.593, 3.934, 8.111], [2.401, 5.958, 5.791], [9.656, 5.201, 7.62], [9.346, 6.672, 7.009], [7.586, 2.151, 11.845], [8.824, 0.057, 6.073], [2.038, 2.987, 11.5], [0.741, 7.601, 11.331], [0.454, 10.387, 12.692], [1.202, 10.078, 6.166], [2.55, 5.073, 8.247], [4.798, 6.534, 8.39], [0.949, 8.242, 9.865], [4.266, 4.514, 10.245], [6.364, 1.635, 6.102], [6.755, 4.234, 10.45], [6.475, 1.238, 7.684], [7.99, 3.267, 10.772], [3.366, 1.736, 6.456], [7.773, 1.135, 8.667], [0.888, 9.844, 7.757], [3.668, 5.458, 11.398], [8.456, 7.984, 7.334], [6.737, 3.186, 5.857], [2.667, 4.379, 12.091], [7.286, 0.24, 9.947], [1.851, 8.677, 5.573], [4.559, 3.479, 20.397], [4.56, 2.262, 24.229], [8.09, 4.607, 18.972], [8.028, 3.214, 20.519], [8.16, 8.471, 20.628], [2.809, 1.114, 24.653], [9.142, 8.622, 16.271], [4.556, 1.791, 18.898], [2.807, 10.18, 23.126], [6.313, 10.178, 23.124], [4.874, 5.719, 15.262], [4.56, 3.515, 22.648], [1.322, 1.348, 15.666], [6.312, 8.806, 24.594], [9.81, 8.805, 24.606], [8.071, 8.767, 22.643], [8.078, 9.707, 18.981], [2.808, 6.367, 24.655], [4.524, 9.823, 19.178], [4.56, 0.791, 22.838], [9.808, 4.925, 23.13], [8.06, 6.043, 22.835], [6.311, 1.114, 24.652], [0.613, 4.056, 15.02], [4.604, 8.32, 20.556], [4.56, 7.513, 24.226], [4.241, 8.765, 17.223], [1.052, 8.767, 22.643], [8.062, 3.517, 22.646], [0.708, 9.458, 18.798], [2.885, 7.531, 20.861], [6.257, 2.138, 20.721], [1.059, 0.794, 22.837], [2.806, 4.926, 23.133], [4.558, 6.04, 22.84], [1.141, 3.264, 20.489], [1.24, 1.546, 19.076], [6.311, 3.555, 24.6], [2.848, 4.86, 17.166], [8.062, 0.794, 22.834], [1.164, 6.736, 19.248], [6.382, 7.304, 20.637], [1.059, 3.516, 22.65], [2.806, 8.806, 24.594], [6.31, 6.365, 24.653], [8.062, 2.261, 24.228], [6.31, 4.927, 23.13], [6.382, 5.959, 19.045], [4.561, 8.766, 22.643], [0.569, 4.252, 18.844], [2.621, 10.056, 20.876], [0.977, 10.028, 16.701], [7.999, 1.76, 18.938], [9.824, 2.155, 20.633], [9.778, 4.633, 21.042], [8.061, 7.513, 24.226], [1.331, 9.248, 14.833], [9.806, 3.553, 24.604], [9.816, 0.583, 19.264], [6.305, 0.637, 19.339], [1.056, 7.514, 24.227], [2.836, 4.546, 20.928], [9.807, 6.361, 24.655], [9.81, 10.175, 23.128], [9.81, 1.11, 24.655], [1.057, 6.042, 22.839], [1.113, 8.39, 20.541], [6.265, 4.692, 20.895], [9.778, 9.885, 20.99], [9.807, 5.798, 19.408], [2.81, 3.556, 24.605], [1.059, 2.26, 24.232], [2.874, 10.38, 17.412], [7.702, 8.413, 17.36], [8.287, 7.213, 18.939], [2.315, 7.807, 16.948], [9.149, 3.212, 16.816], [1.621, 6.156, 17.511], [6.839, 6.8, 17.063], [2.952, 2.123, 20.724], [5.28, 7.244, 13.913], [9.598, 6.88, 14.434], [4.624, 8.38, 15.293], [6.395, 9.905, 20.967], [9.85, 7.313, 20.866], [4.75, 7.345, 18.629], [4.758, 4.292, 16.395], [3.652, 3.133, 15.299], [6.21, 9.619, 17.224], [7.047, 7.202, 13.999], [5.06, 4.5, 18.554], [6.376, 3.536, 16.333], [9.924, 0.662, 17.248], [2.958, 0.726, 19.375], [0.488, 6.015, 11.504], [1.865, 2.791, 14.724], [4.915, 8.5, 12.416]]}, "structure_after_r2SCAN": {"cell_angstrom": [10.5, 10.5, 30.0], "elements": "O Si Si O O Si Si O O Si O O Si O O O O O Si O O O O O O O O O Si O O Si O O O Si Si O O O Si O O O Si O O Si O O Si Si Si O Si O O O O Si O O Si Si Si O Si Si O O O O Hf Hf O Hf Hf O O O Hf Hf O O O O O O O O O O Hf O O O Hf Hf Hf O O O O O O Hf O Hf O O O O O O O O O Hf Hf Hf O O O Hf O O O Hf O O Hf Hf Hf O O Hf O O Hf O O Hf O Hf O Nb O O Ba Nb O O Nb Ba O O O O Nb O O O O O O Nb O Nb O", "tags": "1000101111101001001100001010101011101111000010000101110001101010001001101211121122121222121222211212211122211212112222212111111212112122221111221111111111111111111111111", "positions_angstrom": [[10.162, 10.42, 10.23], [2.773, 7.508, 6.226], [5.548, 6.995, 7.03], [3.584, 1.217, 7.971], [2.778, 1.946, 10.425], [3.217, 6.475, 8.736], [10.393, 4.747, 10.64], [1.663, 2.195, 12.8], [4.118, 10.223, 10.214], [4.499, 9.862, 11.791], [8.334, 2.505, 9.368], [2.497, 7.604, 7.826], [1.85, 9.499, 13.2], [8.548, 8.969, 6.068], [0.393, 4.509, 6.805], [9.833, 8.231, 11.767], [6.854, 7.806, 7.542], [10.115, 5.268, 9.168], [3.92, 1.201, 9.569], [4.626, 5.883, 12.493], [9.142, 8.653, 8.638], [6.147, 5.694, 6.268], [2.276, 0.732, 5.839], [8.913, 0.657, 7.605], [0.789, 3.435, 10.522], [10.33, 0.14, 5.461], [10.607, 6.184, 16.679], [8.212, 4.478, 7.512], [9.815, 9.871, 11.746], [4.796, 1.503, 5.689], [9.066, 4.257, 11.406], [2.027, 4.667, 6.758], [2.976, 6.572, 10.366], [8.371, 10.279, 12.294], [5.251, 2.094, 9.893], [0.05, 9.358, 9.059], [5.46, 3.679, 9.675], [3.213, 10.226, 12.729], [5.746, 0.349, 12.155], [1.806, 8.027, 12.432], [6.69, 4.342, 6.969], [7.545, 0.778, 5.345], [4.416, 7.71, 6.074], [2.776, 3.269, 6.349], [7.195, 0.601, 11.539], [5.593, 3.934, 8.111], [2.401, 5.958, 5.791], [9.656, 5.201, 7.62], [9.346, 6.672, 7.009], [7.583, 2.146, 11.848], [8.824, 0.057, 6.073], [2.019, 2.933, 11.427], [0.771, 7.568, 11.274], [0.53, 10.323, 12.686], [1.202, 10.078, 6.166], [2.55, 5.073, 8.247], [4.798, 6.534, 8.39], [0.959, 8.219, 9.814], [4.223, 4.482, 10.196], [6.364, 1.635, 6.102], [6.731, 4.237, 10.47], [6.475, 1.238, 7.684], [7.968, 3.267, 10.775], [3.366, 1.736, 6.456], [7.773, 1.135, 8.667], [0.888, 9.844, 7.757], [3.642, 5.413, 11.366], [8.456, 7.984, 7.334], [6.737, 3.186, 5.857], [2.636, 4.327, 12.05], [7.332, 0.226, 9.943], [1.851, 8.677, 5.573], [4.768, 3.753, 19.957], [4.787, 2.569, 23.782], [8.337, 4.878, 18.506], [8.246, 3.53, 20.084], [8.39, 8.763, 20.198], [3.036, 1.421, 24.206], [9.484, 8.981, 15.908], [4.75, 2.059, 18.376], [3.034, 10.486, 22.678], [6.539, 10.485, 22.676], [5.179, 5.828, 15.109], [4.786, 3.822, 22.2], [1.548, 1.562, 15.486], [6.539, 9.112, 24.146], [10.037, 9.111, 24.158], [8.297, 9.074, 22.195], [8.24, 10.007, 18.561], [3.034, 6.673, 24.207], [4.771, 10.098, 18.734], [4.787, 1.097, 22.391], [10.034, 5.231, 22.682], [8.286, 6.35, 22.387], [6.537, 1.42, 24.205], [0.762, 4.258, 14.692], [4.912, 8.611, 20.132], [4.786, 7.82, 23.778], [4.433, 8.928, 16.797], [1.278, 9.074, 22.195], [8.289, 3.824, 22.198], [0.761, 9.664, 18.366], [3.174, 7.842, 20.369], [6.435, 2.426, 20.268], [1.285, 1.101, 22.389], [3.033, 5.233, 22.685], [4.785, 6.347, 22.392], [1.392, 3.492, 20.082], [1.437, 1.76, 18.639], [6.538, 3.862, 24.153], [2.966, 4.588, 16.76], [8.288, 1.1, 22.386], [1.412, 6.967, 18.852], [6.661, 7.552, 20.292], [1.285, 3.822, 22.202], [3.032, 9.113, 24.146], [6.536, 6.672, 24.205], [8.288, 2.567, 23.78], [6.536, 5.234, 22.682], [6.656, 6.232, 18.652], [4.787, 9.072, 22.195], [0.885, 4.54, 18.468], [2.809, 10.354, 20.394], [0.945, 10.258, 16.378], [8.207, 2.064, 18.558], [10.048, 2.463, 20.226], [9.964, 4.937, 20.59], [8.288, 7.82, 23.778], [1.608, 9.24, 14.749], [10.032, 3.859, 24.156], [9.988, 0.896, 18.889], [6.507, 0.929, 18.899], [1.283, 7.82, 23.779], [3.066, 4.83, 20.489], [10.033, 6.668, 24.207], [10.036, 10.482, 22.68], [10.036, 1.416, 24.207], [1.284, 6.348, 22.391], [1.362, 8.635, 20.092], [6.51, 4.976, 20.439], [9.978, 10.189, 20.569], [10.038, 6.117, 18.973], [3.036, 3.862, 24.158], [1.285, 2.567, 23.784], [2.963, 10.404, 17.083], [7.948, 8.736, 16.914], [8.487, 7.506, 18.523], [2.902, 7.515, 16.669], [9.147, 3.358, 16.312], [1.905, 6.044, 17.216], [7.271, 7.081, 16.52], [3.189, 2.398, 20.244], [5.472, 7.247, 13.647], [9.731, 6.865, 14.307], [4.857, 8.529, 14.886], [6.599, 10.194, 20.531], [10.078, 7.613, 20.428], [5.202, 7.652, 18.219], [4.948, 4.305, 16.076], [3.923, 3.248, 14.789], [6.426, 9.854, 16.722], [7.234, 7.2, 13.563], [5.278, 4.786, 18.14], [6.531, 3.468, 16.025], [9.97, 0.987, 16.868], [3.186, 0.96, 18.877], [0.497, 5.989, 11.477], [2.052, 2.992, 14.506], [4.994, 8.38, 12.069]]}, "run_times": ["melt and quench of 2 cells with the learned potential PET-MAD, 64 runs (169 atoms): 2,236 to 5,344 s each on 4 vCPUs (AMD EPYC, Intel Xeon).", "r²SCAN relaxation, 127 runs (169 atoms): 127 to 1,087 s each on 16 vCPUs (AMD EPYC, Intel Xeon).", "HSE06 single point, 4 runs (169 atoms): 777 to 958 s each on 16 vCPUs (Intel Xeon)."]}